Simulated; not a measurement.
{"formula": "Sc2AuAl", "space_group": "Amm2", "property": "electric field gradients and quadrupole couplings", "method": {"name": "r²SCAN", "program": "dft", "known_error": "These runs use the DFT code's usual PAW data, as the ground state did."}, "notes": ["The gradients are for atoms at rest. Vzz is the tensor's principal value of largest size. A coupling is the size of eQVzz/h, for the isotope's tabulated quadrupole moment Q (Stone, IAEA, INDC(NDS)-0833, 2021). A site's number counts its element's sites in the structure's order.", "Spin–orbit coupling is left out, which can move the gradients at and beside Au. In our tests it moved some heavy elements' by next to nothing, and Bi's in Bi₂Se₃ by over half.", "The gradients are those of the magnetic state, whose order, uneven filling of the orbitals or slight distortion can give a site a gradient or an asymmetry that the structure's symmetry forbids. Where it makes a site's atoms differ, the largest is given. An NQR line leaves out the hyperfine field of that order, which would split it."], "caution": "Some of these results are doubtful; see the notes after them.", "values": {"sites": {"Sc1": {"Vzz_1e21_V_per_m2": 1.6, "asymmetry": 0.6, "isotope": "45Sc", "quadrupole_coupling_size_MHz": 8.52, "highest_NQR_line_MHz": 1.76}, "Sc2": {"Vzz_1e21_V_per_m2": 0.5, "asymmetry": 0.71, "isotope": "45Sc", "quadrupole_coupling_size_MHz": 2.65, "highest_NQR_line_MHz": 0.537}, "Au": {"Vzz_1e21_V_per_m2": 31.9, "asymmetry": 0.2, "Vzz_axis": "along b", "isotope": "197Au", "quadrupole_coupling_size_MHz": 422, "highest_NQR_line_MHz": 212}, "Al": {"Vzz_1e21_V_per_m2": 2.73, "asymmetry": 0.0, "isotope": "27Al", "quadrupole_coupling_size_MHz": 9.67, "highest_NQR_line_MHz": 2.9}}}, "structure": {"cell": {"a": 4.365, "b": 3.448, "c": 10.702}, "sites": [["Sc", "2a", 0, 0, 0], ["Sc", "2b", 0.5, 0, 0.308], ["Au", "2a", 0, 0, 0.7304], ["Al", "2b", 0.5, 0, 0.582]], "relaxed_in": "r²SCAN", "starting_structure": "a calculated one from the Alexandria database"}, "ground_state": {"method": "r²SCAN", "program": "dft", "energy_above_hull_meV_per_atom": 41, "magnetic_order": "ferromagnetic", "kind_of_order_is_decided_in_this_method": false}, "notes_on_the_results": {"notes": ["By Löwdin's projections in the DFT code, Au's d orbitals hold 9.55 electrons, and dxy + dx²−y² − (dxz + dyz)/2 − dz² is −0.07, with z along the axis of Vzz. These counts move charge from anions to cations, so they compare only between sites with like neighbours, and to about 0.03 electron. A positive imbalance makes Vzz more positive, but uneven p orbitals, which aren't counted, often outweigh it.", "The gradient at Au is less sure than the known error says. Those of linear gold(I) were 11 to 38% too small, and those of square-planar gold(III) up to 1.9 mm/s off, most of all where the measured one is near zero.", "At Sc1, Sc2 and Al, a coarser mesh of k-points may change the gradient by up to a quarter, or by 0.04 × 10²¹ V/m² where it is small.", "The remaining notes are on the crystal's structure and ground state.", "The magnetic order is undecided, since the lowest states are too close to rank with confidence. DFT often gives a metal weak moments that the real one lacks, so this one's may not be real."]}, "run_times": {"this_property": ["r²SCAN single point with electric field gradients (4 atoms, 12,342 k-points, spin-polarised): 6.1 min on 16 vCPUs (Intel Xeon).", "r²SCAN single point with electric field gradients on a coarser k-mesh as a check (4 atoms, 5,040 k-points, spin-polarised): 8.7 min on 4 vCPUs (Intel Xeon).", "r²SCAN single point (4 atoms, 2,700 k-points, spin-polarised): 83 s on 16 vCPUs (Intel Xeon).", "Together these used 2.6 vCPU-hours."]}}